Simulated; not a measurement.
{"film": "amorphous In–Ga oxide (In:Ga = 3:1)", "defect": "one added H", "method": "Plane-wave PAW DFT in VASP 6.6.1, with the potentials In_d, Ga_d_GW, Zn, O and H, at 450 eV, in a periodic amorphous cell of about 72 metal atoms, made self-consistent at the one k-point (¼, ¼, ¼). Each run begins with a rough one in PBEsol, which in a charged cell gives a BRMIX warning, as it starts from neutral atoms. Every run is a single point at a structure that r²SCAN relaxed in our DFT code, in a cell that a learned potential had quenched. A defect's structure is a minimum from a search about one site. It needn't be the lowest there, nor its charge the stable one. The cell has one defect for about 100 O, and a uniform background cancels any charge. Its O are matched to the perfect film's by the least movement, which also names any vacant site, and a distance from the defect is from the nearest of that site and its H. r²SCAN and LAK are meta-GGAs, and HSE06 is a screened hybrid. A shift is a core electron's binding energy, as XPS sees it, less its element's mean in the perfect cell. An initial-state shift has no hole, and is that of the depth of r²SCAN's 1s level, for the metals too. A shift with the hole comes from the cost in total energy of taking an electron from one atom's O 1s, In 3d, Ga 2p or Zn 2p shell and out of the cell, while the valence electrons relax, without spin, and the atoms and the other core electrons are held. That cost less the 1s level's depth is set against its mean over eight O, or two atoms of that metal, drawn at random from the perfect cell, and the difference is added to the initial-state shift. A defect's cell is aligned with the perfect one on the levels of the half of the atoms that lie furthest from the defect. The atoms described are any hydroxyl's O, the nearest metal to any H on metal and, where electrons are trapped, the nearby metal or pair of metals whose spheres gain most s electrons in r²SCAN. Beside an H, those must also match the metals that hold the electrons in our DFT code. If that leaves no O or no metal, the most changed one is added, which is that within 4 Å whose 1s level the defect moves most, up or down. In, Ga and Zn count as bonded to O within 2.65, 2.35 and 2.5 Å, and to H within 2.45, 2.2 and 2.25, and H to O within 1.3.", "film's_making": "The film is modelled by 8 cubic, periodic and stoichiometric cells of 180 atoms, with no surface and no hydrogen of their own. A learned potential cooled each from a melt, at 10 K/ps from 1,900 to 700 K, at no pressure. r²SCAN relaxed the cells to zero pressure, though a cube keeps a shear stress of about 1 GPa, and aged them: it put a vacancy (neutral, and +2) or a proton at each O, or a hydride beside each metal atom, relaxed, undid that and relaxed again, and kept any form that was over 0.04 eV lower with no O–O or metal–metal bond. A wider search can still find lower ones. A sputtered or ALD film isn't made so, and its structure may differ.", "known_errors": "An initial-state shift can have the wrong sign beside a defect: in our first 450 or so defects, r²SCAN's hole added 0.4 to 1.0 eV at a hydroxyl, and took 0.3 to 1.0 eV from a metal with trapped electrons, 0.2 ± 0.1 from a hydride's metal and 0.1 ± 0.2 from an O beside a vacancy. Beside a charged defect that was alone, with no free carriers, the shifts would be roughly 0.2 eV higher for each positive charge and lower for each negative one, which can be 100% of them, and that isn't added. The few drawn atoms leave the zero of the shifts with a hole unsure by about 0.04 eV, or 8% of a shift of 0.5 eV. In five defects' cells, a cutoff of 600 eV or four k-points moved r²SCAN's shifts by at most 0.01 eV, or 2% of their mean size. Between gases, such shifts were within about 5% of those of PySCF with all electrons, though each metal had only two or three gases. No larger cell was tried, and no second code has repeated a film.", "lab_check": "Against hydroxyls' measured O 1s shifts in eight crystalline hydroxides and oxyhydroxides, r²SCAN's were 14% (0.16 eV) off on average, mostly too small, which passes our bar of 25%. LAK's and HSE06's were 12% off. In amorphous InGaZnO₄, ZnGa₂O₄ and ZnAl₂O₄, seven separations of O 1s from a metal's line, less the same in that metal's own oxide, were 92% (0.23 eV) off in r²SCAN, which misses that bar, though the sources themselves scatter by 0.1 to 0.3 eV. The shifts of metal–metal bonds in GaSe and InSe had the right sign and were 33% too small, but are too few for a test. No shift at a vacancy or a hydride was checked.", "series": "XPS shifts: added H atoms in amorphous In–Ga oxide (In:Ga = 3:1)", "cell": {"name": "cell 8, site 134", "atoms_with_no_defect": "In54 Ga18 O108", "side_Å": 13.25, "film's_density_g/cm³": 6.51}, "charge": "−1", "hydrogen_is": "a hydroxyl", "atoms_within_4_Å_of_the_defect_or_described_below,_by_their_numbers_in_this_cell,_xyz_in_Å": "H 180: 0.00 0.00 0.00; O 111: -0.94 -0.29 0.13; O 72: 1.51 0.12 -0.85; Ga 69: 1.82 -1.51 -0.08; In 50: -1.72 1.56 -0.63; O 134: 0.95 -1.83 1.47; In 13: -0.91 -0.93 2.19; In 37: 0.16 -0.72 -2.56; O 131: -0.58 2.53 0.82; O 83: -0.58 1.25 -2.49; O 123: 1.15 -2.48 -1.63; O 119: 1.80 1.41 2.46; O 154: -1.76 -1.82 -2.35; In 12: 2.88 1.72 -1.14; O 157: -0.98 0.83 3.39; O 98: 1.44 3.26 -1.18; In 21: 1.35 3.25 1.40; O 136: -3.48 0.64 -1.38; O 92: -0.52 -3.84 -0.09; In 22: -2.35 -2.98 -0.80; In 36: -3.80 -0.93 2.34", "about_this_form": ["A wider search in r²SCAN has since found a lower form at this site and charge.", "Its H is bonded as at charge +1, and metals nearby trap the two further electrons. Except in Ga-rich films with no In, such forms nearly always lie over their site's form at +1 in HSE06, even with the Fermi level at the conduction edge.", "The film doesn't go back once this defect is undone, so its changes include a lasting rearrangement."], "atoms": [{"line": "O 1s of atom 111", "is": "a hydroxyl's O", "neighbours_(and_how_many_O_each_metal_has)": "In at 2.14 Å (6 O), In at 2.16 Å (5 O); H at 0.991 Å", "from_the_defect_Å": 0.99, "in_the_perfect_film": "In at 2.06 Å (5 O), In at 2.14 Å (5 O), In at 2.14 Å (5 O)", "moved_from_there_Å": 0.49, "initial-state_shift_in_r²SCAN_eV": 0.59, "of_which_the_change_from_the_perfect_film_eV": 0.86, "shift_with_the_hole_eV": {"r²SCAN": 1.09, "LAK": 1.21, "HSE06": 1.07}}, {"line": "In 3d of atom 36", "is": "a metal with a share of the trapped electrons", "neighbours": "O at 2.14, 2.16, 2.33 and 2.48 Å; nearest metal In at 2.90 Å", "from_the_defect_Å": 4.56, "in_the_perfect_film": "O at 2.04, 2.09, 2.12, 2.25 and 2.30 Å; nearest metal In at 3.29 Å", "moved_from_there_Å": 0.12, "s_electrons_gained_in_r²SCAN": 0.21, "initial-state_shift_in_r²SCAN_eV": 0.44, "of_which_the_change_from_the_perfect_film_eV": -0.25, "shift_with_the_hole_eV": {"r²SCAN": -0.14, "LAK": -0.12, "HSE06": -0.16}}], "other_atoms_within_4_Å": {"columns": "the atom (and its neighbours), its distance from the defect in Å, its initial-state shift in r²SCAN, and the change in that from the perfect film, in eV", "rows": ["O 72 (In2Ga) 1.74 0.09 0.15", "Ga 69 (4 O) 2.36 0.00 0.09", "In 50 (6 O, was 5 O) 2.40 -0.16 -0.44", "O 134 (In2Ga) 2.53 0.09 -0.11", "In 13 (5 O) 2.55 0.69 0.42", "In 37 (6 O) 2.66 0.45 0.20", "O 131 (In3, was In4) 2.72 -0.54 -1.20", "O 83 (In3) 2.84 0.01 -0.09", "O 123 (In2Ga2) 3.18 0.35 -0.01", "O 119 (In2Ga) 3.36 -0.23 -0.28", "O 154 (In2Ga) 3.45 -0.10 0.19", "In 12 (5 O) 3.54 0.04 0.07", "O 157 (In3Ga, was In4) 3.63 0.19 -0.27", "O 98 (In4, was In3) 3.75 -0.20 -0.02", "In 21 (7 O, was 6 O) 3.78 0.07 -0.30", "O 136 (In2Ga) 3.80 -0.43 -0.07", "O 92 (In3Ga) 3.88 0.09 0.05", "In 22 (5 O) 3.88 0.32 0.17"]}, "initial-state_shifts_in_r²SCAN_of_the_cell's_107_O_other_than_a_hydroxyl's": {"mean_change_from_the_perfect_film_of_the_11_within_4_Å_eV": -0.15, "greatest_eV": {"here": 0.79, "at_the_same_sites_in_the_perfect_film": 0.66}, "number_over_+0.8_eV": {"here": 0, "at_the_same_sites_in_the_perfect_film": 0}}, "rough_addition_to_the_shifts_beside_the_defect_if_it_were_alone,_with_no_background_or_free_carriers,_as_a_point_charge_in_the_film's_calculated_static_permittivity_eV": -0.17, "mean_seconds_for_one_hole_on_16_vCPUs,_with_the_last_two_starting_from_r²SCAN's_orbitals": {"the start in PBEsol": 282, "r²SCAN": 436, "LAK": 683, "HSE06": 2665}, "run_times": ["r²SCAN ground state, with core levels and field gradients, in VASP, 2 runs (180 to 181 atoms): 496 to 834 s each on 16 vCPUs (AMD EPYC).", "single points with a core hole in r²SCAN, then LAK, then HSE06, in VASP, 2 runs (181 atoms): 3,055 to 5,080 s each on 16 vCPUs (AMD EPYC, Intel Xeon).", "LAK ground state, with core levels and field gradients, in VASP (181 atoms): 1,101 s on 16 vCPUs (AMD EPYC).", "HSE06 ground state, with core levels and field gradients, in VASP (181 atoms): 3,018 s on 16 vCPUs (Intel Xeon)."]}